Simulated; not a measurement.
{"formula": "CaBiInBr6", "space_group": "P-31c", "property": "orbital make-up of the electronic states", "method": {"name": "r²SCAN+rVV10, with Löwdin's projections of the states", "program": "our DFT code", "known_error": "In our tests on 61 crystals, our DFT code and VASP agreed within 0.05 eV on a centre and 1 point on a share nine times in ten, but another choice of orbitals often changes a share by 10 to 60% of itself, and typically moves a centre by 0.1 eV, or by 0.3 for an early metal's d and 0.7 for a metal's p."}, "notes": ["Our DFT code projects the states on free atoms' orbitals, made orthogonal by Löwdin's method, and our own script averages over energy, so counts and shares are approximate.", "A shell's centre is the mean energy of the middle 80% of its filled states, over all its element's atoms, and its marks are the means around their 10% and 90% points. Its count includes its share of the bonds, so a formally empty shell has one too.", "Energies are from the valence-band top, and states are counted down to −17 eV. A shell may have gaps between its marks, so its centre is a mean and needn't be a level. Weight in a distant band can pull a mark far out, and the centre too.", "The shares of the highest filled and the lowest empty state are means over any states that are degenerate with them. Those within 0.3 eV can differ, since a flatter band nearby can outweigh that state.", "The rest of the states lies in shells that aren't named, such as most elements' outer s, or in no orbital, as between the atoms. Most metals' empty p shells aren't projected on, so their neighbours' counts and shares take in part of that weight.", "The empty d shell of Ca is projected on for the shares, and not for the counts.", "The d shell of Ca is wide enough to take in part of the neighbours' states, so its weight in the filled states can be too high.", "These states are calculated without spin–orbit coupling, which would split Bi 6p, Br 4p and In 5p.", "The remaining notes are on the crystal's structure and ground state.", "Without spin–orbit coupling, the gap in r²SCAN+rVV10 of a compound of Pb, Bi or Po can be far wider than the real one, as it is in PbTe and Bi₂Te₃.", "With spin–orbit coupling a gap in r²SCAN+rVV10 is usually too narrow, so it needn't be nearer the real one than the gap without."], "structure": {"cell": {"a": 7.396, "c": 13.689}, "sites": [["Ca", "2c", "1/3", "2/3", 0.25], ["Bi", "2d", "2/3", "1/3", 0.25], ["In", "2b", 0, 0, 0], ["Br", "12i", 0.0019, 0.3664, 0.629]], "relaxed_in": "r²SCAN+rVV10", "starting_structure": "a calculated one from the Alexandria database"}, "values": {"filled_shells": {"Bi 6s": {"electrons_per_atom": 2.0, "centre_eV": -10.27, "lower_mark_eV": -13.5, "upper_mark_eV": -3.9}, "Bi 6p": {"electrons_per_atom": 2.0, "centre_eV": null, "lower_mark_eV": null, "upper_mark_eV": -3.2}, "In 5s": {"electrons_per_atom": 1.9, "centre_eV": -2.23, "lower_mark_eV": -4.7, "upper_mark_eV": -0.2}, "In 5p": {"electrons_per_atom": 0.8, "centre_eV": null, "lower_mark_eV": null, "upper_mark_eV": -2.2}, "Br 4p": {"electrons_per_atom": 5.5, "centre_eV": -2.45, "lower_mark_eV": -4.0, "upper_mark_eV": -1.5}}, "shares_within_0.3_eV_of_the_valence_band_top_percent": {"Br 4p": 46, "In 5s": 45, "Ca 3d": 2, "Bi 6p": 2, "Bi 6s": 1, "the rest": 3}, "shares_within_0.3_eV_of_the_conduction_band_bottom_percent": {"Bi 6p": 52, "Br 4p": 20, "In 5p": 17, "Ca 3d": 1, "the rest": 10}, "shares_of_the_highest_filled_state_percent": {"Br 4p": 52, "In 5s": 38, "Bi 6s": 6, "Ca 3d": 1, "the rest": 3}, "shares_of_the_lowest_empty_state_percent": {"Bi 6p": 50, "In 5p": 21, "Br 4p": 17, "the rest": 11}}, "ground_state": {"method": "r²SCAN+rVV10", "program": "our DFT code", "energy_above_hull_meV_per_atom": 57, "magnetic_order": "none"}, "notes_on_the_results": {"notes": ["Part of Bi 6p lies far down, among the s bands, which pull its lower mark down to −13.1 eV, and can pull its centre too, which comes out at −4.78 eV, so neither is given as a value.", "Part of In 5p lies far down, among the s bands, which pull its lower mark down to −14.8 eV, and can pull its centre too, which comes out at −5.06 eV, so neither is given as a value."]}, "run_times": {"this_property": ["Our DFT code, r²SCAN+rVV10 single point with density of states, 2 runs (18 atoms, 48 k-points, 324-point k-mesh for the density of states): 17 to 51 s each on 16 vCPUs.", "Of these, the runs added for the analysis of the shells (methods run: r²SCAN+rVV10) used 4.5 vCPU-minutes.", "Of these, the runs added for the analysis of the band edges (methods run: r²SCAN+rVV10) used 14 vCPU-minutes.", "A calculation may also rest on runs that weren't added for it."]}}